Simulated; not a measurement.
{"formula": "In2Sn2Se5", "space_group": "C2/m", "property": "refractive index and optical absorption", "method": {"name": "r²SCAN+rVV10 by independent particles, moved to HSE06's gap, without excitons, local fields, phonons or spin–orbit coupling", "program": "dft"}, "caution": "Some of these results are doubtful; see the notes after them.", "values": {"refractive_index_at_589_nm": null, "onset_of_direct_absorption_at_1_per_μm_eV": null}, "structure": {"cell": {"a": 18.473, "b": 4.16, "c": 6.776, "beta": 95.72}, "sites": [["In", "4i", 0.1352, 0, 0.8909], ["Sn", "4i", 0.4403, 0, 0.6651], ["Se", "2a", 0, 0, 0], ["Se", "4i", 0.1454, 0, 0.5214], ["Se", "4i", 0.3218, 0, 0.8949]], "relaxed_in": "r²SCAN+rVV10", "starting_structure": "a calculated one from the Alexandria database"}, "ground_state": {"method": "r²SCAN+rVV10", "program": "dft", "energy_above_hull_meV_per_atom": 63, "magnetic_order": "none"}, "notes_on_the_results": {"notes": ["The unshifted direct gap is under 0.15 eV. The dipoles grow as one over that gap, and a shift doesn't shrink them, so the absorption near the edge can be far too high. So none of the figures in these notes is given as a value.", "Optical spectrum by independent particles, in the DFT code with r²SCAN+rVV10, without excitons, local fields, phonons or spin–orbit coupling. Every transition is moved up by 0.24 eV, which makes the least direct gap 0.33 eV, as in HSE06. That is also its band gap.", "The transition across r²SCAN+rVV10's least direct gap, at Γ, is allowed: its Kane energy 2|p|²/m is 1.18 eV, as a mean over polarisations.", "Averaged over polarisations, absorption reaches 1 per μm (10⁴ cm⁻¹) at 0.34 eV, which is 0.02 eV above the band gap of 0.33 eV, and 10 per μm at 1.95 eV. At 589 nm (2.10 eV) it is 16 per μm.", "Some polarisation reaches 1 per μm at 0.33 eV, and at 0.97 eV all of them do, a spread of 0.64 eV. The first polarisation lies at 15° from a and the last along b, 90° apart.", "Up to 7 eV, the mean ε₂ has peaks of 2.1 at 0.5 eV, 2.3 at 1.1 eV and 18 at 3.7 eV.", "With the ions held, the mean permittivity is 12.20 in the static limit, for a long-wave index of 3.49 and a birefringence of 0.651. At 589 nm the mean refractive index is 3.64 (3.49 at 16° from a, 3.77 at 10° from c and 3.69 along b), with a birefringence of 0.278. That photon's energy lies above the direct gap, so the index there is the real part of a complex one, and can change fast with the wavelength. The mean index rises by 0.1624 from 656 to 486 nm, for an Abbe number of 16.2, which doesn't count, since the crystal absorbs at or near those wavelengths.", "Sunlight (AM1.5G) offers 68.5 mA/cm² above the band gap of 0.33 eV, of which a film 500 nm thick on a mirror, with no reflection at its front, absorbs 64.5. With only the radiative loss of a perfect absorber with that gap, the film's efficiency would be 5.8%.", "The shift exceeds the gap that it corrects, so the strength of the absorption near the edge is uncertain. Local fields would lower the index and the absorption most for light polarised perpendicular to its layers.", "The remaining notes are on the crystal's structure and ground state.", "In r²SCAN+rVV10, a gap as narrow as this crystal's is often half the real one, or less."], "on_the_method": {"known_error": "Our tests don't cover a spectrum that fails its checks."}}, "run_times": {"this_property": ["HSE06 single point (9 atoms, 64 k-points): 20 s on 16 vCPUs (AMD EPYC).", "HSE06 single point with band energies, 2 runs (9 atoms, 64 k-points, bands at 5 k-points): 38 to 44 s each on 16 vCPUs (AMD EPYC).", "r²SCAN+rVV10 single point with independent-particle optics, 2 runs (9 atoms, 240 k-points): 12 s (1 k-point for the optics, 13 empty bands) and 5.6 min (47 empty bands) on 16 vCPUs (AMD EPYC).", "Together these used 2.0 vCPU-hours."]}}